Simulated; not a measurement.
{"formula": "InAl3P4", "space_group": "P-43m", "property": "a dopant's or impurity's charge states, levels and formation energy", "of": {"defect": "Cd on In's site"}, "series": ["Guests on In's site in InAl3P4 (P-43m)", "Cd on In's site in different crystals"], "results": {"r²SCAN": {"method": {"name": "r²SCAN supercell at one k-point, searched from several starting structures in PBEsol, corrected for its size, and set against HSE06's band edges, with the energies of the states that are stable or nearly so from a larger supercell of 96 atoms", "program": "VASP 6.6.1 for the supercells and the alignment of the band edges, and our DFT code for the host's permittivities, gap in HSE06 and competing phases, with our own scripts for the search, the relaxations and the size correction", "known_error": "As it's run here, 23 levels of single acceptors were 0.20 eV from measured ones on average, or 48% of their mean depth, and mostly too deep. It gave no value for 1 more, which may be the harder ones. The tests of the method as it's run here weren't blind: the calculation, and our rules for which values count, were refined after results on those cases had been seen, though nothing was fitted to them. With earlier builds and no larger supercell, a blind test missed our pass mark on 15 acceptors, whose depths were 0.20 eV from measured ones on average (75% of the mean depth), and mostly too large. Formation energies were checked only for 8 interstitial 3d metals in Si, and were 0.43 eV (16%) from measured ones on average, and mostly too low.", "formation_energies": "They are VASP's, all lowered by 0.02 eV, which is our DFT code's difference from it on single points at a charge of −1, each with its own elements. That is because VASP's PAW files here are lighter."}, "values": {"host_band_gap_in_HSE06_eV": 2.4, "stable_charges": [0, -1], "transition_levels": [{"charges": "0/-1", "above_valence_band_eV": 0.24, "below_conduction_band_eV": 2.16, "kind": "probably a shallow acceptor"}], "formation_energy_with_fermi_level_at_valence_band_top_eV": {"0": 1.37, "-1": 1.61}, "formation_energy_with_fermi_level_in_mid_gap_eV": 0.41, "growth_for_these_energies": {"favours_the_defect": "most", "chemical_potentials_from_elements_at_0_K_eV": {"Cd": -0.07, "In": -0.49}, "in_equilibrium_with": ["the phases into which the crystal would decompose, in its place", "solid Cd₃P₂ from the Materials Project", "solid CdP₂ from the Materials Project", "solid InP from the Materials Project"]}, "unpaired_electrons": {"0": 1, "-1": 0}}, "bader_charges": {"method": "Bader's partition of r²SCAN's density in our DFT code, on VASP's structures and spins, in units of e. They are usually much smaller than formal charges.", "by_the_cell's_charge": {"0": {"guest": 0.59, "atom_that_it_replaces": 0.95, "nearest_neighbours": [{"element": "P", "count": 4, "mean_charge": -1.85, "in_the_perfect_crystal": -1.89}]}, "−1": {"guest": 0.59, "atom_that_it_replaces": 0.95, "nearest_neighbours": [{"element": "P", "count": 4, "mean_charge": -1.96, "in_the_perfect_crystal": -1.89}]}}}, "second_code": {"method": "Our DFT code repeated the stable states in r²SCAN as single points on VASP's structures and spins, with its own PAW files and its own energies of the elements. It then searched each for a lower electronic state, with the spin free and the atoms held. The structures, the band edges, any change in a larger supercell and any hydrogen-like estimate are taken from the first calculation, so those aren't checked.", "levels_above_valence_band": {"(0/−1)": {"VASP_eV": 0.24, "difference_as_percent_of_the_gap": -0.4}}, "formation_energy_from_the_elements_in_mid_gap": {"VASP_eV": 0.85, "dft_eV": 0.83, "difference_as_percent": -2.8}, "search_by_charge": {"0": "It found no state more than 0.05 eV lower.", "−1": "It found no state more than 0.05 eV lower."}}}, "HSE06": {"method": {"name": "HSE06 supercell at one k-point, with the atoms relaxed from where r²SCAN left them after a search in PBEsol, and corrected for its size, with r²SCAN's changes of energy in a larger supercell of 96 atoms", "program": "Our DFT code, after the semilocal runs in VASP 6.6.1, with our own scripts for the search, the relaxations and the size correction", "known_error": "As it's run here, 22 levels of single acceptors were 0.12 eV from measured ones on average, or 29% of their mean depth. It gave no value for 2 more, which may be the harder ones. The tests of the method as it's run here weren't blind: the calculation, and our rules for which values count, were refined after results on those cases had been seen, though nothing was fitted to them."}, "values": {"host_band_gap_eV": 2.4, "stable_charges": [0, -1], "further_charges_may_be_stable": true, "transition_levels": [{"charges": "0/-1", "above_valence_band_eV": 0.36, "below_conduction_band_eV": 2.04, "doubt": "Its hole may be widely spread, which in so small a cell makes it too deep"}]}}, "DD-RSH-CAM": {"method": {"name": "DD-RSH-CAM supercell at one k-point, with the atoms relaxed from where r²SCAN left them after a search in PBEsol, and corrected for its size, with r²SCAN's changes of energy in a larger supercell of 96 atoms", "program": "Our DFT code, after the semilocal runs in VASP 6.6.1, with our own scripts for the search, the relaxations and the size correction", "known_error": "As it's run here, 20 levels of single acceptors were 0.53 eV from measured ones on average, or 122% of their mean depth, and mostly too deep. We count that as a miss. It gave no value for 4 more, which may be the harder ones. The tests of the method as it's run here weren't blind: the calculation, and our rules for which values count, were refined after results on those cases had been seen, though nothing was fitted to them."}, "values": {"stable_charges": null, "transition_levels": null}}}, "formation_energy_from_the_elements_in_mid_gap": {"about": "The guest comes from its element at 0 K, and any atom that it replaces returns to its own, so no compound limits their chemical potentials. The Fermi level is in the middle of HSE06's gap, and each method has its own lowest charge there. The elements have r²SCAN's structures and magnetic orders in each method, but for weak moments and moves worth under 0.05 eV, and any change that r²SCAN found in a larger supercell is added in each. Unless it's noted otherwise, the r²SCAN and rev-vdW-DF2 values are VASP's, shifted by our DFT code's difference from it on single points in r²SCAN. The HSE06 value comes from the same code and supercells as its levels, with no dispersion forces. The rev-vdW-DF2 value comes from single points in VASP on r²SCAN's structures and spins, at each charge within 0.5 eV of the lowest in r²SCAN. HSE06's and rev-vdW-DF2's formation energies haven't been checked against measurements.", "r²SCAN": {"program": "VASP, shifted towards our DFT code", "charge": -1, "energy_eV": 0.83}, "HSE06": {"program": "our DFT code", "charge": -1, "energy_eV": 0.79, "by_charge_with_fermi_level_at_valence_band_top_eV": {"0": 1.62, "−1": 1.99}}, "rev-vdW-DF2": {"program": "VASP, shifted towards our DFT code", "charge": -1, "energy_eV": 0.63}, "agreement": {"on_the_sign": "they agree", "spread_eV": 0.2, "spread_as_percent_of_the_mean_size": 27}}, "explaining_quantities": {"about": "These are for the first supercell, and the charges that came out stable, except those whose energy is only an estimate. Each functional relaxes from the last one's structure, and stops once it's predicted to gain under 8 meV more (16 in r²SCAN, after its first step), so distances may be a few hundredths of an Å off its own minimum, or still the last one's. One k-point can split bonds that should be equal, by as much as 6% for a soft centre in a narrow gap, and so a splitting of that size doesn't show a real distortion. A guest's move off its site may be false too. Orbitals are Kohn–Sham ones at the supercell's one k-point, which misses the band edges, and count from that functional's own valence-band top with no correction for the cell's charge, so they aren't transition levels. The nearest atoms needn't all be bonded.", "host_band_edges_on_r²SCAN's_structure_with_the_mean_potentials_aligned": {"r²SCAN": {"valence_band_top_eV": 0.0, "conduction_band_bottom_eV": 2.06}, "HSE06": {"valence_band_top_eV": -0.28, "conduction_band_bottom_eV": 2.12}}, "host_static_permittivity_in_r²SCAN_principal_values": [10.2, 10.2, 10.2], "r²SCAN": {"moments_and_shares": "within VASP's atomic spheres", "nearest_atoms_of_the_replaced_atom_Å": {"P": [2.52, 2.52, 2.52, 2.52]}, "by_charge": {"0": {"nearest_atoms_Å": {"P": [2.51, 2.52, 2.58, 2.59]}, "guest_off_its_site_Å": 0.05, "largest_move_of_a_host_atom_Å": 0.06, "the_cell's_moment_μB": 1, "moment_on_the_guest_μB": 0.04, "highest_filled_orbital": {"eV": -0.14, "percent_on_the_guest": 13}, "lowest_empty_orbital": {"eV": 0.0, "percent_on_the_guest": 11}}, "-1": {"nearest_atoms_Å": {"P": [2.53, 2.53, 2.54, 2.54]}, "guest_off_its_site_Å": 0.0, "largest_move_of_a_host_atom_Å": 0.03, "the_cell's_moment_μB": 0, "highest_filled_orbital": {"eV": -0.08, "percent_on_the_guest": 11}, "lowest_empty_orbital": {"eV": 2.53, "percent_on_the_guest": 2}}}}, "HSE06": {"moments_and_shares": "Hirshfeld's and Voronoi's, in our DFT code", "nearest_atoms_of_the_replaced_atom_Å": {"P": [2.52, 2.52, 2.52, 2.52]}, "by_charge": {"+1": {"is_settled": false, "nearest_atoms_Å": {"P": [2.5, 2.51, 2.64, 2.65]}, "guest_off_its_site_Å": 0.08, "largest_move_of_a_host_atom_Å": 0.08, "the_cell's_moment_μB": 2, "moment_on_the_guest_μB": 0.19, "highest_filled_orbital": {"eV": -0.39, "percent_on_the_guest": 7}, "lowest_empty_orbital": {"eV": 0.26, "percent_on_the_guest": 10}}, "0": {"nearest_atoms_Å": {"P": [2.5, 2.5, 2.58, 2.6]}, "guest_off_its_site_Å": 0.06, "largest_move_of_a_host_atom_Å": 0.07, "the_cell's_moment_μB": 1, "moment_on_the_guest_μB": 0.09, "highest_filled_orbital": {"eV": -0.17, "percent_on_the_guest": 10}, "lowest_empty_orbital": {"eV": 0.3, "percent_on_the_guest": 9}}, "-1": {"nearest_atoms_Å": {"P": [2.52, 2.52, 2.52, 2.52]}, "guest_off_its_site_Å": 0.01, "largest_move_of_a_host_atom_Å": 0.04, "the_cell's_moment_μB": 0, "highest_filled_orbital": {"percent_on_the_guest": 8}, "lowest_empty_orbital": {"eV": 2.9, "percent_on_the_guest": 1}}}}, "DD-RSH-CAM": {"moments_and_shares": "Hirshfeld's and Voronoi's, in our DFT code", "nearest_atoms_of_the_replaced_atom_Å": {"P": [2.52, 2.52, 2.52, 2.52]}, "by_charge": {"+1": {"is_settled": false, "nearest_atoms_Å": {"P": [2.51, 2.53, 2.66, 2.66]}, "guest_off_its_site_Å": 0.07, "largest_move_of_a_host_atom_Å": 0.09, "the_cell's_moment_μB": 2, "moment_on_the_guest_μB": 0.19, "highest_filled_orbital": {"eV": -0.37, "percent_on_the_guest": 7}, "lowest_empty_orbital": {"eV": 0.49, "percent_on_the_guest": 10}}, "0": {"is_settled": false, "nearest_atoms_Å": {"P": [2.51, 2.51, 2.59, 2.61]}, "guest_off_its_site_Å": 0.05, "largest_move_of_a_host_atom_Å": 0.07, "the_cell's_moment_μB": 1, "moment_on_the_guest_μB": 0.09, "highest_filled_orbital": {"eV": -0.15, "percent_on_the_guest": 10}, "lowest_empty_orbital": {"eV": 0.53, "percent_on_the_guest": 9}}, "-1": {"is_settled": false, "no_atom_moved_in_this_functional": true, "nearest_atoms_Å": {"P": [2.53, 2.53, 2.54, 2.54]}, "guest_off_its_site_Å": 0.0, "largest_move_of_a_host_atom_Å": 0.03, "the_cell's_moment_μB": 0, "highest_filled_orbital": {"eV": -0.14, "percent_on_the_guest": 8}, "lowest_empty_orbital": {"eV": 3.06, "percent_on_the_guest": 1}}}}}, "structure": {"host": {"relaxed_in": "r²SCAN", "relaxed_by": "our DFT code", "cell": {"a": 5.579}, "sites": [["In", "1a", 0, 0, 0], ["Al", "3c", 0, 0.5, 0.5], ["P", "4e", 0.261, 0.261, 0.261]], "starting_structure": "an ordered model of a disordered alloy, made by putting other elements into a structure from the Materials Project or the Crystallography Open Database and relaxing it with the learned potential PET-OMat"}, "defect_in_r²SCAN": {"supercell_vectors_Å": [[-5.579, -5.579, 5.579], [-5.579, 5.579, 5.579], [-5.579, 0.0, -11.159]], "the_16_nearest_atoms_from_the_guest_by_charge_Å": {"0": [["P", 1.48, -1.42, -1.45], ["P", -1.48, -1.42, 1.46], ["P", -1.47, 1.56, -1.44], ["P", 1.47, 1.56, 1.45], ["Al", 0.01, -2.74, -2.77], ["Al", -0.02, -2.74, 2.78], ["Al", -2.77, 0.04, -2.75], ["Al", 2.77, 0.03, 2.76], ["Al", -2.79, -2.75, 0.02], ["Al", 2.79, -2.76, -0.01], ["Al", 2.78, 0.04, -2.78], ["Al", -2.77, 0.03, 2.79], ["Al", 0.01, 2.85, -2.78], ["Al", -0.02, 2.85, 2.79], ["Al", -2.8, 2.86, 0.02], ["Al", 2.81, 2.86, -0.01]], "-1": [["P", 1.46, -1.47, -1.46], ["P", -1.46, -1.46, 1.47], ["P", -1.46, 1.47, -1.46], ["P", 1.46, 1.47, 1.47], ["Al", 2.78, -0.02, -2.78], ["Al", -0.02, 2.78, -2.78], ["Al", -2.78, 0.03, -2.78], ["Al", 2.78, 0.03, 2.78], ["Al", 2.78, 2.78, 0.02], ["Al", -2.78, 2.78, -0.01], ["Al", -2.78, -0.02, 2.78], ["Al", 2.78, -2.78, -0.02], ["Al", 0.01, 2.78, 2.78], ["Al", -2.78, -2.78, 0.03], ["Al", 0.02, -2.78, -2.78], ["Al", -0.03, -2.78, 2.79]]}}}, "notes": {"on all the methods": ["Charges from +3 to −1 were calculated, in a supercell of 48 atoms whose images lie 9.7 Å apart. There, at one mean-value k-point, away from Γ, VASP relaxed 33 defect structures with PBEsol, and then, with r²SCAN, the best at each charge that the defect held. A relaxation stops, often at its first step in the second functional, once it is predicted to gain under 4 meV more in the first or 8 meV in the second (16 after its first step), and that gain is counted. One that runs out of steps may have up to 50 meV left. The size correction (after Kumagai and Oba) uses a static permittivity of 10.2. Of the structures in PBEsol, 12 began from random distortions, at charges of +1, 0 and −1. Where PBEsol left other forms near the best there, the lowest few were relaxed in r²SCAN too. Last, four in PBEsol began from the best structure of a nearby charge. That stage found no clearly lower state that is counted.", "Every value leaves out spin–orbit coupling, which in r²SCAN narrows the host's gap by 0.04 eV (2%).", "The host was relaxed with its symmetry kept. On a coarser k-mesh that both codes took, VASP's gap with the supercell's PAW files differs from our DFT code's in HSE06 by +0.001 eV (+0.1%), and in DD-RSH-CAM by +0.004 eV (+0.1%).", "DD-RSH-CAM's share of exact exchange comes from the electronic permittivity in r²SCAN, and wasn't made self-consistent. Fitted to the screening in the random-phase approximation on r²SCAN's bands, its inverse range is 1.23 Å⁻¹.", "The search can still miss a lower structure. In 91 settled defects of a random sample, twelve further random starting structures at each charge that they held lowered the least energy at some Fermi level by over 0.1 eV in 11, in r²SCAN's first supercell. The median of those falls was 0.4 eV (17% of the gap), and the largest 1.9 eV. Counting unstable charges too, 27 of 424 states fell by over 0.1 eV. This record's values include no such further random structures.", "To scale any error here, 0.1 eV is 4.2% of this crystal's gap in HSE06. The tests and other runs of ours that the methods' notes cite mostly used earlier builds of the programs."], "on r²SCAN": ["Aligned by the mean electrostatic potential, HSE06's valence-band top lies 0.28 eV below r²SCAN's, and its conduction-band bottom 0.06 eV above r²SCAN's, whose gap is 2.06 eV with the supercell's settings. Unless it is said below, a deep level stays put while those edges move, so its depth changes by that edge's shift.", "With r²SCAN, VASP also relaxed the states that are stable or nearly so in a larger supercell, of 96 atoms whose images lie 13.7 Å apart, and corrected them likewise. That changed their energies by −0.33 eV at +1, −0.19 eV at 0 and −0.01 eV at −1. The results include those changes, while the structures and the relaxation that follows a capture are the first cell's. Any other charge takes the change of the nearest one that was repeated. Counting from the valence-band top, the first cell alone gave (0/−1) shallow, about 0.14 eV from the valence-band top by a hydrogen-like model. A still larger cell might move (0/−1) by up to as much again, either way.", "At a charge of 0 the hole has a wide orbital made of the band's own states, so that hole's energy is counted from the valence-band top, and moves with it from r²SCAN to HSE06.", "At a charge of −1, it has 4 P at 2.54 Å, where In had 4 P at 2.52 Å. At a charge of 0, with one unpaired electron and 47% of the atoms' spin on two P, it has 4 P at 2.51 to 2.59 Å, where In had 4 P at 2.52 Å.", "These energies put the crystal 12 meV per atom above its competing phases of other formulas, which is within the functional's error, so it is taken as level with them, which narrows the chemical potentials' range or fixes them.", "The following capture's numbers are only for information, and aren't settled, since a carrier has a wide orbital, which so small a cell confines. At a charge of 0 the defect can capture an electron from the conduction-band bottom, which frees 2.16 eV. The atoms then move, by 1.1 amu^½ Å in mass-weighted distance, and give 0.13 eV to phonons, so the emission peaks at 2.03 eV. Of that relaxation, 0.04 eV is the correction for the cell's size, mostly for the ions' polarisation beyond it. The motion and its forces are only those within the cell. By the forces that set off that motion, the phonons' mean energy is 38 meV, and so the Huang–Rhys factor is 3.5. That makes the band 0.17 eV wide at half its height in the cold, and 0.21 eV at 300 K. The two states' parabolas cross 7.6 eV up, which is the classical barrier to capture without light. Any error in HSE06's gap passes into these energies.", "With the Fermi level at the valence-band top, the formation energy is 3.20 eV at a charge of +3, 2.01 eV at +2 and 1.47 eV at +1. By these runs those charges are never stable, and in a larger cell the defect may not keep them.", "With the Fermi level less than 0.79 eV below the conduction-band bottom its energy is below zero, so it would form until it had pushed the Fermi level back.", "The level (0/−1) is probably shallow, since nearly all of its depth is the correction for the cell's size. HSE06 often makes so wide a gap too narrow, by a few tenths of an eV or, in the widest, by over 2 eV, so levels may lie further from one edge or both than is given, and one just inside the true gap may be missed. The edges' error also passes into the formation energies of charged states, and of those with a shallow or localised carrier.", "The chemical potentials rest on energies at 0 K in r²SCAN, by our DFT code, of the elements, the host and any competing phases, each relaxed within its symmetry and searched for lower magnetic states in small cells. Those phases were picked from lists of known and predicted crystals by earlier calculations and learned potentials' estimates, so one may have been missed. Unmeasured cells that seem to be only the host with a little of the guest weren't counted.", "Only the nearest neighbours are listed, so longer bonds may be left out."], "on HSE06": ["Our DFT code then relaxed the perfect cell and five of the defect's structures in HSE06, on the same lattice. The perfect cell's atoms moved by up to 0.01 Å, which gained 0.00 eV, and the defect's structures were given the same moves beforehand. The valence-band top and the gap of 2.40 eV are HSE06's by our DFT code for the crystal's own cell, whose atoms were relaxed likewise, but on a k-mesh and with its symmetry kept. That hardly changed the gap.", "A carrier is widely spread in the hybrid. In so small a cell such a hole's exchange with itself and the size correction tend to make its level too deep, and it may really be shallow. The levels beside a charge of +1 aren't settled.", "A charge of +1 isn't counted, since its last carriers are probably the band's own, which only so small a cell holds near the defect.", "At each structure's end our DFT code searched for a lower electronic state, with the net spin free. The atoms were held in that search, so it can miss a state that is lower only once they have moved. For the states that count it found none more than 0.03 eV lower.", "With r²SCAN, VASP also relaxed the states that are stable or nearly so in a larger supercell, of 96 atoms whose images lie 13.7 Å apart, and corrected them likewise. That changed their energies by −0.33 eV at +1, −0.19 eV at 0 and −0.01 eV at −1. HSE06 wasn't run in that cell, and its energies at those charges are given the same changes. A still larger cell might move a level by up to as much again, either way. Any other charge takes the change of the nearest one that was repeated.", "As the Fermi level rises through the gap, the defect's charge seems to go from +1 to 0, then −1. (+1/0) isn't settled, and came out 0.05 eV above the valence-band top and 2.36 eV below the conduction-band bottom. (0/−1) lies 0.36 eV above the valence-band top and 2.04 eV below the conduction-band bottom.", "Counting from the valence-band top, the study from r²SCAN's energies, in the same gap, has (0/−1) at 0.24 eV.", "At a charge of −1, it has 4 P at 2.52 Å, where In had 4 P at 2.52 Å. At a charge of 0, with one unpaired electron and 47% of the atoms' spin on two P, it has 4 P at 2.50 to 2.60 Å, where In had 4 P at 2.52 Å. At a charge of +1, with two unpaired electrons and 48% of the atoms' spin on two P and one Cd, it has 4 P at 2.50 to 2.65 Å, where In had 4 P at 2.52 Å.", "The defect's own relaxation in HSE06 gained 0.01 eV at +3, 0.01 eV at +2, 0.01 eV at +1, 0.01 eV at 0 and 0.00 eV at −1. At a charge of +1 and 0 a carrier has a wide orbital, which in so small a cell gains up to 0.13 eV too much by exchange with itself, so it may be bound that much less.", "The following capture's numbers are only for information, and aren't settled, since a carrier has a wide orbital, which so small a cell confines. At a charge of 0 the defect can capture an electron from the conduction-band bottom, which frees 2.04 eV. The atoms then move, by 1.3 amu^½ Å in mass-weighted distance, and give 0.16 eV to phonons, so the emission peaks at 1.88 eV. Of that relaxation, 0.04 eV is the correction for the cell's size, mostly for the ions' polarisation beyond it. The motion and its forces are only those within the cell. By the forces that set off that motion, the phonons' mean energy is 38 meV, and so the Huang–Rhys factor is 4.1. That makes the band 0.18 eV wide at half its height in the cold, and 0.23 eV at 300 K. The two states' parabolas cross 5.6 eV up, which is the classical barrier to capture without light. Any error in HSE06's gap passes into these energies.", "HSE06 often makes so wide a gap too narrow, by a few tenths of an eV or, in the widest, by over 2 eV, so levels may lie further from one edge or both than is given, and one just inside the true gap may be missed.", "The search can miss holes that are trapped on separate anions, and the hybrid was given a further start for them only where its notes say so, on one choice of atoms. So a state with several holes may lie lower than any here, by some tenths of an eV or more, which would move or add levels on the valence band's side.", "Only the nearest neighbours are listed, so longer bonds may be left out."], "on DD-RSH-CAM": ["Our DFT code then relaxed the perfect cell and five of the defect's structures in DD-RSH-CAM, on the same lattice. The perfect cell's atoms hardly moved. The valence-band top and the gap of 2.55 eV are DD-RSH-CAM's by our DFT code for the crystal's own cell, whose atoms were relaxed likewise, but on a k-mesh and with its symmetry kept. That hardly changed the gap. DD-RSH-CAM's share of exact exchange falls from 100% at short range to 13% at long range, which is the inverse of the crystal's electronic permittivity, and is half way between at 0.4 Å.", "At each structure's end our DFT code searched for a lower electronic state, with the net spin free. The atoms were held in that search, so it can miss a state that is lower only once they have moved. For the states that count it found none more than 0.03 eV lower.", "With r²SCAN, VASP also relaxed the states that are stable or nearly so in a larger supercell, of 96 atoms whose images lie 13.7 Å apart, and corrected them likewise. That changed their energies by −0.33 eV at +1, −0.19 eV at 0 and −0.01 eV at −1. DD-RSH-CAM wasn't run in that cell, and its energies at those charges are given the same changes. A still larger cell might move a level by up to as much again, either way. Any other charge takes the change of the nearest one that was repeated.", "Its levels in DD-RSH-CAM aren't settled, since at a charge of +1 and 0 a carrier has a wide orbital, which in so small a cell gains up to 0.2 eV too much by exchange with itself.", "Counting from the valence-band top, the study from r²SCAN's energies, in HSE06's gap of 2.4 eV, has (0/−1) at 0.24 eV. That puts (0/−1) 2.16 eV below HSE06's conduction-band bottom.", "These further numbers aren't settled. By DD-RSH-CAM's own states, at +3, +2, +1, 0 and −1, (+1/0) lies 0.17 eV above the valence-band top, and (0/−1) lies 0.48 eV above the valence-band top. The energy of so spread a hole depends on the cell. At its one k-point, the perfect crystal's highest filled level lies 0.45 eV below the valence-band top, and the hole gains up to 0.23 eV by exchange with itself."]}, "run_times": ["HSE06 single point, with a search for lower states, in our DFT code, 2 runs (48 atoms): 36 to 54 s each on 8 vCPUs (AMD EPYC).", "HSE06 relaxation, with a search for lower states, in our DFT code, 6 runs (48 atoms): 34 to 527 s each on 8 vCPUs (AMD EPYC, Intel Xeon).", "HSE06 band edges of the host in our DFT code, 2 runs (8 atoms): 5 to 9 s each on 16 vCPUs (AMD EPYC).", "HSE06 relaxation of the host's own cell in our DFT code (8 atoms): 13 s on 8 vCPUs (AMD EPYC).", "DD-RSH-CAM single point, with a search for lower states, in our DFT code (48 atoms): 67 s on 8 vCPUs (AMD EPYC).", "DD-RSH-CAM relaxation, with a search for lower states, in our DFT code, 6 runs (48 atoms): 33 to 1,468 s each on 8 vCPUs (AMD EPYC, Intel Xeon).", "DD-RSH-CAM band edges of the host in our DFT code, 2 runs (8 atoms): 6 to 10 s each on 16 vCPUs (AMD EPYC).", "DD-RSH-CAM relaxation of the host's own cell in our DFT code (8 atoms): 36 s on 8 vCPUs (Intel Xeon).", "HSE06 single point of a reference in our DFT code, 2 runs (1 to 2 atoms): 15 to 17 s each on 8 vCPUs (AMD EPYC).", "r²SCAN single point, with a search for lower states, in our DFT code, 3 runs (48 atoms): 31 to 48 s each on 8 vCPUs (AMD EPYC, Intel Xeon).", "r²SCAN single point of a reference in our DFT code, 2 runs (1 to 2 atoms): 3 to 5 s each on 8 vCPUs (AMD EPYC)."]}